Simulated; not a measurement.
{"formula": "La2Ni4Ge3P", "space_group": "P4mm", "property": "orbital make-up of the electronic states", "method": {"name": "r²SCAN, with Löwdin's projections of the states", "program": "our DFT code", "known_error": "In our tests on 61 crystals, our DFT code and VASP agreed within 0.05 eV on a centre and 1 point on a share nine times in ten, but another choice of orbitals often changes a share by 10 to 60% of itself, and typically moves a centre by 0.1 eV, or by 0.3 for an early metal's d and 0.7 for a metal's p."}, "notes": ["Our DFT code projects the states on free atoms' orbitals, made orthogonal by Löwdin's method, and our own script averages over energy, so counts and shares are approximate.", "A shell's centre is the mean energy of the middle 80% of its filled states, over all its element's atoms, and its marks are the means around their 10% and 90% points. Its count includes its share of the bonds, so a formally empty shell has one too.", "Energies are from the Fermi level, and states are counted down to −12 eV, or −17 for La 5d, Ge 4s, Ge 4p and P 3p. A shell may have gaps between its marks, so its centre is a mean and needn't be a level. Weight in a distant band can pull a mark far out, and the centre too.", "Densities of states are of both spins, and are converged to about 5%, except beside narrow peaks and in dips. Those at the Fermi level are averaged over about 0.1 eV, so beside a steep edge they take in its tail.", "The rest of the states lies in shells that aren't named, such as most elements' outer s, or in no orbital, as between the atoms. Most metals' empty p shells aren't projected on, so their neighbours' counts and shares take in part of that weight.", "The d shell of La is wide enough to take in part of the neighbours' states, so its weight in the filled states and at the Fermi level can be too high.", "The f shell of La is empty in the free atom, so its count is mixed in from other states, and its weight in the filled states and at the Fermi level depends much on the projection."], "values": {"filled_shells": {"La 5d": {"electrons_per_atom": 2.3, "centre_eV": -2.84, "lower_mark_eV": null, "upper_mark_eV": -0.3}, "La 4f": {"electrons_per_atom": 0.2, "centre_eV": -2.1, "lower_mark_eV": -5.7, "upper_mark_eV": -0.2}, "Ni 3d": {"electrons_per_atom": 8.9, "centre_eV": -1.98, "lower_mark_eV": -3.5, "upper_mark_eV": -0.6}, "Ge 4s": {"electrons_per_atom": 1.4, "centre_eV": -9.02, "lower_mark_eV": -10.3, "upper_mark_eV": -5.1}, "Ge 4p": {"electrons_per_atom": 3.0, "centre_eV": -3.25, "lower_mark_eV": -6.4, "upper_mark_eV": -0.8}, "P 3p": {"electrons_per_atom": 3.7, "centre_eV": -4.26, "lower_mark_eV": -6.1, "upper_mark_eV": -1.3}}, "states_at_the_fermi_level_per_eV_per_atom": 0.62, "mean_states_per_eV_per_atom_in_ranges_from_the_fermi_level": {"−1.5 to 0 eV": 0.86, "−0.3 to 0 eV": 0.82, "0 to 0.3 eV": 0.49, "0 to 1.5 eV": 0.36}, "shares_at_the_fermi_level_percent": {"Ni 3d": 48, "La 5d": 21, "Ge 4p": 18, "P 3p": 3, "La 4f": 2, "Ge 4s": 2, "the rest": 5}, "states_at_the_fermi_level_per_eV_per_atom_of_its_element": {"La 5d": 0.67, "La 4f": 0.077, "Ni 3d": 0.74, "Ge 4s": 0.044, "Ge 4p": 0.38, "P 3p": 0.2}}, "structure": {"cell": {"a": 4.126, "c": 9.895}, "sites": [["La", "1a", 0, 0, 0], ["La", "1b", 0.5, 0.5, 0.4907], ["Ni", "2c", 0.5, 0, 0.2358], ["Ni", "2c", 0.5, 0, 0.7472], ["Ge", "1a", 0, 0, 0.3586], ["Ge", "1a", 0, 0, 0.6296], ["Ge", "1b", 0.5, 0.5, 0.8615], ["P", "1b", 0.5, 0.5, 0.1344]], "relaxed_in": "r²SCAN", "starting_structure": "a calculated one from the Materials Project"}, "ground_state": {"method": "r²SCAN", "program": "our DFT code", "energy_above_hull_meV_per_atom": 16, "magnetic_order": "none"}, "notes_on_the_results": {"notes": ["Part of La 5d lies far down, among the s bands, which pull its lower mark down to −8.7 eV, so that isn't given as a value.", "Within 1.5 eV of the Fermi level the density of states, per eV and atom and averaged over about 0.1 eV, is highest (1.70) at the lower end of that range. Within 1.5 eV of the Fermi level it is lowest (0.16) at +1.10 eV."]}, "run_times": {"this_property": ["Our DFT code, r²SCAN single point with density of states (10 atoms, 324 k-points, 1,792-point k-mesh for the density of states): 31 s on 16 vCPUs (AMD EPYC)."]}}